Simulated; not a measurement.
{"material": "monolayer GaTe on Re(10-10)", "family": "contacts to monolayer semiconductors", "design": {"channel": "GaTe", "contact": "Re", "face": "(10-10)"}, "system": "monolayer GaTe on Re(10-10)", "channel": "GaTe", "contact": "Re", "contact_structure": "hcp", "contact_face": "(10-10)", "method": "One unstrained sheet on a slab of the contact, relaxed in r²SCAN+rVV10 by our DFT code, with 0.1 eV of Gaussian smearing, from a structure that the learned potential PET-MAD had chosen and relaxed. The free sheet's HSE06 band edges, with spin–orbit shifts from r²SCAN in VASP, are placed by the electrostatic potential at the sheet's innermost atoms. The values are the cells' weighted mean.", "check_against_measurements": {"summary": "Against published spectra of 18 monolayers on clean conductors (such as those of Bruix et al.), hole barriers were 0.20 eV off (root mean square, and 0.64 at worst), and the change from one channel to another 0.13 eV off, while three monolayer transistors' electron barriers (Xing et al. and Liu et al.) were 0.16 to 0.63 eV under the calculated ones. The change from one contact to another is much less sure: in those spectra it was 0.23 eV off, no better than predicting no change (0.20), and in devices, mostly of thicker flakes that were calculated as one sheet, it was 0.34 eV off against 0.42, a gain that rests on one laboratory's series, with only 5 of 14 large calculated changes measured at half their size or more. One more measured contact gave no result, as its relaxation didn't settle. A later comparison, with one spectrum each of MoSSe, WSSe, PtTe₂, phosphorene, arsenene and PbI₂ (such as that of Sakano et al.), was worse: their hole barriers were 0.38 eV off (0.73 for phosphorene), and a change of channel 0.41 eV, against 0.73 for predicting none. Beyond those, only the dichalcogenides of Mo and W, PtSe₂, InSe and GaSe were compared. The other properties, the metallic compounds and most of the other contacts weren't.", "properties": {"electron barrier": {"bar": "missed, with an error of 0.23 eV in a change of contact in spectra, against 0.20 for predicting no change, though it met the bar in devices and, over all the spectra, for a change of channel", "least_change_taken_as_resolved": "0.45 eV"}, "hole barrier": {"bar": "missed, with an error of 0.23 eV in a change of contact in spectra, against 0.20 for predicting no change, though it met the bar in devices and, over all the spectra, for a change of channel", "least_change_taken_as_resolved": "0.45 eV"}}, "failed": {"a barrier's change between two contacts, against spectra": "an error in a change of 0.23 eV, against a bar of 0.40 and 0.20 for predicting no change, though it beat that against devices"}}, "limits": "This is an ideal, clean and static contact to an undoped sheet, unlike a metal that is evaporated straight onto one. The free sheet's edges are moved rigidly, which leaves out the contact's screening of the gap and the mixing of their states. Barriers read from transistors can be far lower. Only pure Fe, Co and Ni have spin, and no charge density wave is looked for, though a contact's free top layer can relax into one. The sheet can shift one thin slab's work function by up to about 0.3 eV.", "caution": "Some of these results are doubtful; see the notes after them.", "definitions": "The electron barrier is the sheet's conduction edge less the Fermi level, and the hole barrier the Fermi level less its valence edge. The spacing is between the two facing planes of atoms. The work of separation parts the two without letting either relax.", "free_sheet": {"structure": "GaSe type", "lattice_A": [4.064, 4.064], "ionisation_energy_eV": 5.626, "electron_affinity_eV": 3.504}, "values": {"electron_barrier_eV": 0.906, "hole_barrier_eV": 1.216, "work_function_of_slab_underside_eV": 4.867, "vacuum_level_change_on_adding_sheet_eV": -0.416, "rigid_work_of_separation_J_per_m2": 1.927, "spacing_between_outer_planes_A": 2.279}, "cells": [{"contact_thickness": "8 planes", "contact_strains": [0.0349, -0.0331], "area_A2": 85.81, "weight": 0.5, "values": {"electron_barrier_eV": 0.905, "hole_barrier_eV": 1.218, "work_function_of_slab_underside_eV": 4.881, "vacuum_level_change_on_adding_sheet_eV": -0.431, "rigid_work_of_separation_J_per_m2": 1.932, "spacing_between_outer_planes_A": 2.277}, "largest_force_eV_per_A": 0.022, "structure_from_learned_potential": {"cell_A": [[-0.0, 7.039, 0.0], [-12.192, 0.0, 0.0], [0.0, 0.0, 29.313]], "symbols": ["Ga", "Ga", "Te", "Te", "Ga", "Ga", "Te", "Te", "Ga", "Ga", "Te", "Te", "Ga", "Ga", "Te", "Te", "Ga", "Ga", "Te", "Te", "Ga", "Ga", "Te", "Te", "Re", "Re", "Re", "Re", "Re", "Re", "Re", "Re", "Re", "Re", "Re", "Re", "Re", "Re", "Re", "Re", "Re", "Re", "Re", "Re", "Re", "Re", "Re", "Re", "Re", "Re", "Re", "Re", "Re", "Re", "Re", "Re", "Re", "Re", "Re", "Re", "Re", "Re", "Re", "Re", "Re", "Re", "Re", "Re", "Re", "Re", "Re", "Re", "Re", "Re", "Re", "Re", "Re", "Re", "Re", "Re"], "positions_A": [[-16.758, 4.195, 20.994], [-16.875, 4.052, 18.539], [-16.752, 6.604, 22.174], [-16.893, 6.463, 17.364], [-18.809, 7.837, 20.954], [-18.997, 7.747, 18.49], [-18.79, 10.138, 22.313], [-18.844, 10.004, 16.899], [-12.648, 4.24, 20.901], [-12.585, 4.263, 18.452], [-12.649, 6.639, 22.076], [-12.611, 6.708, 17.36], [-14.745, 7.804, 20.908], [-14.799, 7.776, 18.465], [-14.667, 10.123, 22.228], [-14.678, 10.147, 17.19], [-8.544, 4.295, 20.887], [-8.575, 4.271, 18.376], [-8.608, 6.612, 22.245], [-8.681, 6.559, 16.745], [-10.549, 7.842, 20.896], [-10.402, 7.872, 18.43], [-10.6, 10.172, 22.192], [-10.623, 10.2, 16.907], [-0.057, -0.038, 14.77], [-1.798, 1.983, 14.749], [-3.422, 4.038, 14.741], [-7.02, 0.963, 14.803], [-5.174, 6.064, 14.778], [-8.698, 3.025, 14.729], [-10.393, 5.086, 14.796], [-0.844, 4.544, 14.03], [-2.608, 6.537, 14.047], [-4.374, 1.489, 14.035], [-7.789, 5.523, 14.025], [-6.049, 3.542, 14.092], [-9.63, 0.513, 14.03], [-11.363, 2.497, 14.098], [-11.321, 6.033, 12.465], [-0.871, 1.006, 12.465], [-2.612, 3.017, 12.465], [-6.096, 0.0, 12.465], [-4.354, 5.028, 12.465], [-7.837, 2.011, 12.465], [-9.579, 4.022, 12.465], [-12.192, 3.519, 11.684], [-1.742, 5.53, 11.684], [-3.483, 0.503, 11.684], [-6.967, 4.525, 11.684], [-5.225, 2.514, 11.684], [-8.708, 6.536, 11.684], [-10.45, 1.508, 11.684], [-10.45, 5.028, 10.038], [0.0, 0.0, 10.038], [-1.742, 2.011, 10.038], [-5.225, 6.033, 10.038], [-3.483, 4.022, 10.038], [-6.967, 1.006, 10.038], [-8.708, 3.017, 10.038], [-11.321, 2.514, 9.245], [-0.871, 4.525, 9.245], [-2.612, 6.536, 9.245], [-6.096, 3.519, 9.245], [-4.354, 1.508, 9.245], [-7.837, 5.53, 9.245], [-9.579, 0.503, 9.245], [-9.579, 4.022, 7.647], [-11.321, 6.033, 7.647], [-0.871, 1.006, 7.647], [-4.354, 5.028, 7.647], [-2.612, 3.017, 7.647], [-6.096, 0.0, 7.647], [-7.837, 2.011, 7.647], [-10.45, 1.508, 7.0], [0.0, 3.519, 7.0], [-1.742, 5.53, 7.0], [-5.225, 2.514, 7.0], [-3.483, 0.503, 7.0], [-6.967, 4.525, 7.0], [-8.708, 6.536, 7.0]]}, "structure_after_dft": {"cell_A": [[-0.0, 7.039, 0.0], [-12.192, 0.0, 0.0], [0.0, 0.0, 29.313]], "symbols": ["Ga", "Ga", "Te", "Te", "Ga", "Ga", "Te", "Te", "Ga", "Ga", "Te", "Te", "Ga", "Ga", "Te", "Te", "Ga", "Ga", "Te", "Te", "Ga", "Ga", "Te", "Te", "Re", "Re", "Re", "Re", "Re", "Re", "Re", "Re", "Re", "Re", "Re", "Re", "Re", "Re", "Re", "Re", "Re", "Re", "Re", "Re", "Re", "Re", "Re", "Re", "Re", "Re", "Re", "Re", "Re", "Re", "Re", "Re", "Re", "Re", "Re", "Re", "Re", "Re", "Re", "Re", "Re", "Re", "Re", "Re", "Re", "Re", "Re", "Re", "Re", "Re", "Re", "Re", "Re", "Re", "Re", "Re"], "positions_A": [[-16.587, 4.309, 21.082], [-16.923, 4.099, 18.611], [-16.485, 6.67, 22.338], [-17.053, 6.57, 17.442], [-18.463, 7.987, 21.141], [-19.032, 8.067, 18.76], [-18.574, 10.276, 22.476], [-18.821, 10.058, 16.738], [-12.446, 4.272, 20.863], [-12.59, 4.303, 18.429], [-12.441, 6.694, 21.974], [-12.559, 6.747, 17.425], [-14.594, 7.854, 20.914], [-14.804, 7.698, 18.479], [-14.461, 10.18, 22.191], [-14.712, 10.144, 17.237], [-8.262, 4.366, 20.912], [-8.455, 4.407, 18.371], [-8.396, 6.7, 22.211], [-8.768, 6.548, 16.476], [-10.364, 7.882, 20.81], [-9.419, 8.178, 18.564], [-10.384, 10.225, 22.104], [-10.562, 10.241, 16.93], [-0.067, -0.036, 14.78], [-1.795, 1.989, 14.737], [-3.432, 4.041, 14.739], [-7.021, 0.942, 14.802], [-5.118, 6.116, 14.774], [-8.738, 2.993, 14.738], [-10.405, 5.07, 14.779], [-0.852, 4.53, 13.994], [-2.597, 6.534, 13.992], [-4.362, 1.49, 13.986], [-7.783, 5.517, 13.977], [-6.058, 3.53, 14.059], [-9.636, 0.522, 13.975], [-11.356, 2.514, 14.04], [-11.321, 6.033, 12.459], [-0.871, 1.006, 12.459], [-2.612, 3.017, 12.459], [-6.096, 0.0, 12.459], [-4.354, 5.028, 12.459], [-7.837, 2.011, 12.459], [-9.579, 4.022, 12.459], [-12.192, 3.519, 11.656], [-1.742, 5.53, 11.656], [-3.483, 0.503, 11.656], [-6.967, 4.525, 11.656], [-5.225, 2.514, 11.656], [-8.708, 6.536, 11.656], [-10.45, 1.508, 11.656], [-10.45, 5.028, 10.047], [0.0, 0.0, 10.047], [-1.742, 2.011, 10.047], [-5.225, 6.033, 10.047], [-3.483, 4.022, 10.047], [-6.967, 1.006, 10.047], [-8.708, 3.017, 10.047], [-11.321, 2.514, 9.241], [-0.871, 4.525, 9.241], [-2.612, 6.536, 9.241], [-6.096, 3.519, 9.241], [-4.354, 1.508, 9.241], [-7.837, 5.53, 9.241], [-9.579, 0.503, 9.241], [-9.579, 4.022, 7.653], [-11.321, 6.033, 7.653], [-0.871, 1.006, 7.653], [-4.354, 5.028, 7.653], [-2.612, 3.017, 7.653], [-6.096, 0.0, 7.653], [-7.837, 2.011, 7.653], [-10.45, 1.508, 6.993], [0.0, 3.519, 6.993], [-1.742, 5.53, 6.993], [-5.225, 2.514, 6.993], [-3.483, 0.503, 6.993], [-6.967, 4.525, 6.993], [-8.708, 6.536, 6.993]]}}, {"contact_thickness": "10 planes", "contact_strains": [0.0349, -0.0331], "area_A2": 85.81, "weight": 0.5, "values": {"electron_barrier_eV": 0.908, "hole_barrier_eV": 1.214, "work_function_of_slab_underside_eV": 4.854, "vacuum_level_change_on_adding_sheet_eV": -0.401, "rigid_work_of_separation_J_per_m2": 1.923, "spacing_between_outer_planes_A": 2.281}, "largest_force_eV_per_A": 0.024, "structure_from_learned_potential": {"cell_A": [[-0.0, 7.039, 0.0], [-12.192, 0.0, 0.0], [0.0, 0.0, 31.716]], "symbols": ["Ga", "Ga", "Te", "Te", "Ga", "Ga", "Te", "Te", "Ga", "Ga", "Te", "Te", "Ga", "Ga", "Te", "Te", "Ga", "Ga", "Te", "Te", "Ga", "Ga", "Te", "Te", "Re", "Re", "Re", "Re", "Re", "Re", "Re", "Re", "Re", "Re", "Re", "Re", "Re", "Re", "Re", "Re", "Re", "Re", "Re", "Re", "Re", "Re", "Re", "Re", "Re", "Re", "Re", "Re", "Re", "Re", "Re", "Re", "Re", "Re", "Re", "Re", "Re", "Re", "Re", "Re", "Re", "Re", "Re", "Re", "Re", "Re", "Re", "Re", "Re", "Re", "Re", "Re", "Re", "Re", "Re", "Re", "Re", "Re", "Re", "Re", "Re", "Re", "Re", "Re", "Re", "Re", "Re", "Re", "Re", "Re"], "positions_A": [[-16.75, 4.183, 23.394], [-16.878, 4.045, 20.939], [-16.745, 6.594, 24.574], [-16.895, 6.459, 19.766], [-18.806, 7.828, 23.361], [-19.0, 7.739, 20.897], [-18.784, 10.131, 24.716], [-18.848, 9.995, 19.302], [-12.643, 4.232, 23.302], [-12.586, 4.263, 20.853], [-12.644, 6.631, 24.478], [-12.608, 6.71, 19.763], [-14.739, 7.796, 23.31], [-14.799, 7.773, 20.866], [-14.66, 10.115, 24.633], [-14.679, 10.146, 19.59], [-8.536, 4.29, 23.29], [-8.574, 4.27, 20.78], [-8.603, 6.603, 24.655], [-8.682, 6.555, 19.144], [-10.542, 7.833, 23.301], [-10.395, 7.87, 20.836], [-10.593, 10.165, 24.593], [-10.622, 10.198, 19.311], [-0.061, -0.042, 17.172], [-1.799, 1.983, 17.149], [-3.419, 4.041, 17.142], [-7.023, 0.962, 17.204], [-5.172, 6.067, 17.179], [-8.698, 3.024, 17.129], [-10.391, 5.086, 17.197], [-0.844, 4.544, 16.428], [-2.608, 6.537, 16.444], [-4.372, 1.489, 16.434], [-7.785, 5.522, 16.425], [-6.047, 3.543, 16.493], [-9.633, 0.513, 16.429], [-11.364, 2.495, 16.498], [-11.321, 6.033, 14.865], [-0.871, 1.006, 14.865], [-2.612, 3.017, 14.865], [-6.096, 0.0, 14.865], [-4.354, 5.028, 14.865], [-7.837, 2.011, 14.865], [-9.579, 4.022, 14.865], [-12.192, 3.519, 14.071], [-1.742, 5.53, 14.071], [-3.483, 0.503, 14.071], [-6.967, 4.525, 14.071], [-5.225, 2.514, 14.071], [-8.708, 6.536, 14.071], [-10.45, 1.508, 14.071], [-10.45, 5.028, 12.453], [0.0, 0.0, 12.453], [-1.742, 2.011, 12.453], [-5.225, 6.033, 12.453], [-3.483, 4.022, 12.453], [-6.967, 1.006, 12.453], [-8.708, 3.017, 12.453], [-11.321, 2.514, 11.666], [-0.871, 4.525, 11.666], [-2.612, 6.536, 11.666], [-6.096, 3.519, 11.666], [-4.354, 1.508, 11.666], [-7.837, 5.53, 11.666], [-9.579, 0.503, 11.666], [-9.579, 4.022, 10.047], [-11.321, 6.033, 10.047], [-0.871, 1.006, 10.047], [-4.354, 5.028, 10.047], [-2.612, 3.017, 10.047], [-6.096, 0.0, 10.047], [-7.837, 2.011, 10.047], [-10.45, 1.508, 9.248], [0.0, 3.519, 9.248], [-1.742, 5.53, 9.248], [-5.225, 2.514, 9.248], [-3.483, 0.503, 9.248], [-6.967, 4.525, 9.248], [-8.708, 6.536, 9.248], [-8.708, 3.017, 7.647], [-10.45, 5.028, 7.647], [0.0, 0.0, 7.647], [-3.483, 4.022, 7.647], [-1.742, 2.011, 7.647], [-5.225, 6.033, 7.647], [-6.967, 1.006, 7.647], [-9.579, 0.503, 7.0], [-11.321, 2.514, 7.0], [-0.871, 4.525, 7.0], [-4.354, 1.508, 7.0], [-2.612, 6.536, 7.0], [-6.096, 3.519, 7.0], [-7.837, 5.53, 7.0]]}, "structure_after_dft": {"cell_A": [[-0.0, 7.039, 0.0], [-12.192, 0.0, 0.0], [0.0, 0.0, 31.716]], "symbols": ["Ga", "Ga", "Te", "Te", "Ga", "Ga", "Te", "Te", "Ga", "Ga", "Te", "Te", "Ga", "Ga", "Te", "Te", "Ga", "Ga", "Te", "Te", "Ga", "Ga", "Te", "Te", "Re", "Re", "Re", "Re", "Re", "Re", "Re", "Re", "Re", "Re", "Re", "Re", "Re", "Re", "Re", "Re", "Re", "Re", "Re", "Re", "Re", "Re", "Re", "Re", "Re", "Re", "Re", "Re", "Re", "Re", "Re", "Re", "Re", "Re", "Re", "Re", "Re", "Re", "Re", "Re", "Re", "Re", "Re", "Re", "Re", "Re", "Re", "Re", "Re", "Re", "Re", "Re", "Re", "Re", "Re", "Re", "Re", "Re", "Re", "Re", "Re", "Re", "Re", "Re", "Re", "Re", "Re", "Re", "Re", "Re"], "positions_A": [[-16.577, 4.292, 23.501], [-16.92, 4.067, 21.036], [-16.469, 6.652, 24.756], [-17.042, 6.543, 19.852], [-18.453, 7.966, 23.565], [-18.98, 8.066, 21.176], [-18.566, 10.26, 24.89], [-18.811, 10.052, 19.134], [-12.431, 4.255, 23.264], [-12.577, 4.295, 20.831], [-12.431, 6.677, 24.375], [-12.54, 6.741, 19.835], [-14.587, 7.833, 23.314], [-14.792, 7.68, 20.879], [-14.445, 10.16, 24.592], [-14.709, 10.134, 19.65], [-8.251, 4.35, 23.32], [-8.443, 4.393, 20.776], [-8.389, 6.681, 24.625], [-8.753, 6.546, 18.883], [-10.355, 7.863, 23.211], [-9.363, 8.191, 20.986], [-10.373, 10.207, 24.509], [-10.554, 10.227, 19.334], [-0.072, -0.037, 17.182], [-1.786, 1.999, 17.142], [-3.428, 4.04, 17.143], [-7.017, 0.948, 17.201], [-5.131, 6.106, 17.176], [-8.733, 3.0, 17.139], [-10.41, 5.067, 17.186], [-0.854, 4.536, 16.393], [-2.6, 6.532, 16.395], [-4.357, 1.486, 16.389], [-7.787, 5.516, 16.38], [-6.057, 3.528, 16.45], [-9.637, 0.519, 16.379], [-11.357, 2.515, 16.434], [-11.321, 6.033, 14.866], [-0.871, 1.006, 14.866], [-2.612, 3.017, 14.866], [-6.096, 0.0, 14.866], [-4.354, 5.028, 14.866], [-7.837, 2.011, 14.866], [-9.579, 4.022, 14.866], [-12.192, 3.519, 14.048], [-1.742, 5.53, 14.048], [-3.483, 0.503, 14.048], [-6.967, 4.525, 14.048], [-5.225, 2.514, 14.048], [-8.708, 6.536, 14.048], [-10.45, 1.508, 14.048], [-10.45, 5.028, 12.464], [0.0, 0.0, 12.464], [-1.742, 2.011, 12.464], [-5.225, 6.033, 12.464], [-3.483, 4.022, 12.464], [-6.967, 1.006, 12.464], [-8.708, 3.017, 12.464], [-11.321, 2.514, 11.65], [-0.871, 4.525, 11.65], [-2.612, 6.536, 11.65], [-6.096, 3.519, 11.65], [-4.354, 1.508, 11.65], [-7.837, 5.53, 11.65], [-9.579, 0.503, 11.65], [-9.579, 4.022, 10.05], [-11.321, 6.033, 10.05], [-0.871, 1.006, 10.05], [-4.354, 5.028, 10.05], [-2.612, 3.017, 10.05], [-6.096, 0.0, 10.05], [-7.837, 2.011, 10.05], [-10.45, 1.508, 9.236], [0.0, 3.519, 9.236], [-1.742, 5.53, 9.236], [-5.225, 2.514, 9.236], [-3.483, 0.503, 9.236], [-6.967, 4.525, 9.236], [-8.708, 6.536, 9.236], [-8.708, 3.017, 7.658], [-10.45, 5.028, 7.658], [0.0, 0.0, 7.658], [-3.483, 4.022, 7.658], [-1.742, 2.011, 7.658], [-5.225, 6.033, 7.658], [-6.967, 1.006, 7.658], [-9.579, 0.503, 6.989], [-11.321, 2.514, 6.989], [-0.871, 4.525, 6.989], [-4.354, 1.508, 6.989], [-2.612, 6.536, 6.989], [-6.096, 3.519, 6.989], [-7.837, 5.53, 6.989]]}}], "notes_on_the_results": {"notes": ["in the first cell, the atoms of the sheet's lowest plane lie from 1.71 to 2.68 Å over the contact's top plane, and the barriers are means over places that differ by up to 0.20 eV", "in the second cell, the atoms of the sheet's lowest plane lie from 1.72 to 2.68 Å over the contact's top plane, and the barriers are means over places that differ by up to 0.19 eV", "a bond in the sheet has changed by over 10%, so the barriers only say where the free sheet's edges would lie"]}, "run_times": ["starting structure from the learned potential PET-MAD, 2 runs (80 to 94 atoms): 69 to 115 s each on 16 vCPUs (AMD EPYC).", "r²SCAN+rVV10 relaxation in our DFT code, 2 runs (80 to 94 atoms): 2,596 to 4,121 s each on 16 vCPUs (AMD EPYC).", "r²SCAN+rVV10 single point in our DFT code, 2 runs (80 to 94 atoms): 201 to 287 s each on 60 vCPUs (AMD EPYC, Intel Xeon).", "r²SCAN+rVV10 single points on the whole and its two parts in our DFT code, 2 runs (80 to 94 atoms): 306 to 534 s each on 16 vCPUs (AMD EPYC)."]}